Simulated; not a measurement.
{"formula": "Sc12Mg3Hf", "space_group": "P4/mmm", "property": "Bader charges", "method": {"name": "r²SCAN, with Bader's analysis of the density", "program": "our DFT code", "known_error": "In our tests on over 100 crystals, our DFT code's and VASP's mean charges of an element differed by 0.01 e in the median, and by about 0.3 e at most, in perchlorates, where our DFT code's match a calculation with all the electrons."}, "notes": ["Sites are numbered by element in the order of the structure's list, and are given only where an element's atoms differ by 0.05 e or more.", "A Bader charge is not an oxidation state: in a salt it's usually smaller, and in an alloy it also counts how the atoms share the space.", "Our own script averages the atoms' charges, and gives any maximum of the density on a bond between two like atoms of a non-metal or metalloid to those atoms.", "Electrons between the atoms, as in an electride, count as an atom's unless the density has a maximum there.", "The values leave out spin–orbit coupling.", "The remaining notes are on the crystal's structure and ground state.", "r²SCAN can give a metal moments that are too large, or that the real one lacks, and can choose the wrong order."], "caution": "The crystal's structure or ground state is in some doubt; see the notes after the results.", "values": {"mean_charges_e": {"Sc": 0.39, "Mg": -0.57, "Hf": -2.93}, "charges_of_unlike_sites_e": {"Sc1": 0.46, "Sc2": 0.99, "Sc3": -0.75, "Sc4": 0.41, "Sc5": 0.76, "Mg1": -0.88, "Mg2": -0.41}, "mean_basin_volumes_Å3": {"Sc": 22.0, "Mg": 26.1, "Hf": 47.6}}, "structure": {"cell": {"a": 4.61, "c": 18.357}, "sites": [["Sc", "1a", 0, 0, 0], ["Sc", "1b", 0, 0, 0.5], ["Sc", "2g", 0, 0, 0.2478], ["Sc", "4i", 0, 0.5, 0.126], ["Sc", "4i", 0, 0.5, 0.3792], ["Mg", "1c", 0.5, 0.5, 0], ["Mg", "2h", 0.5, 0.5, 0.251], ["Hf", "1d", 0.5, 0.5, 0.5]], "relaxed_in": "r²SCAN", "starting_structure": "a calculated one from the Alexandria database"}, "ground_state": {"method": "r²SCAN", "program": "our DFT code", "energy_above_hull_meV_per_atom": 63, "magnetic_order": "antiferromagnetic", "kind_of_order_is_decided_in_this_method": false}, "notes_on_the_results": {"notes": ["The remaining notes are on the crystal's structure and ground state.", "The magnetic order is undecided, since the lowest states are too close to rank with confidence."]}, "run_times": {"this_property": ["Our DFT code, r²SCAN single point with Bader charges (32 atoms, 288 k-points, spin-polarised): 5.4 min on 16 vCPUs (Intel Xeon)."]}}